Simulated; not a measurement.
{"fragment": "cyclo[CH2CH2CHCHCH]", "formula": "C5H7", "face": "tetragonal MoSi₂(110)", "about": "Part of a network of reactions for the thermal atomic layer deposition of MoSi2 on itself. The slab was cut from the crystal at rev-vdW-DF2's lattice (a = 3.215, c = 7.867 Å), and is 6.8 Å thick, with its lowest 50% of atoms held and Mo and Si outermost. In rev-vdW-DF2 its surface energy is 8% above that of the lowest face that was tried, (112), at chemical potentials midway between those of the film's equilibria with its two neighbouring solids. In rev-vdW-DF2's tests of this slab with Cl, CO and an adatom, a finer k-mesh than the energies' moved an energy of adsorption by up to 0.005 eV (0.2%), a wider cell (where the site was the same) by 0.007 eV (0.3%), and more held layers by 0.04 eV (2.1%), where the percentages are of those energies' mean size. The film is taken to be this form of the crystal, though it may grow in another, or be amorphous.", "method": "Plane-wave PAW DFT. rev-vdW-DF2 made the structures and vibrations, from starts that learned potentials proposed, and r²SCAN+rVV10, optB88-vdW and RPBE are single points on those structures. optB88-vdW is close kin to rev-vdW-DF2, so their agreement shows little, and RPBE has no dispersion, so it binds large fragments too weakly. A star marks what is adsorbed. Each fragment is alone in its cell on a clean face, where a film that grows is crowded and rough. Energies are electronic, with no zero-point energy unless they say so. The slab is Mo28Si56, with its lowest 42 atoms held, in a cell of 1.25 nm² by 25 Å, with a dipole correction. Its k-mesh is 2×2 shifted for structures and 3×3 for energies, which are extrapolated from a Gaussian smearing of 0.2 eV. Each energy had a search for lower electronic states. rev-vdW-DF2's also tested for a magnet, and the other methods have spin only where it found one. Free molecules and solids were relaxed in rev-vdW-DF2 too, in cells and meshes of their own, and each method has one cutoff for them and the slab. Atoms count as bonded within 1.22 times the sum of their covalent radii plus 0.1 Å, and hollows of different stacking aren't told apart. Wavenumbers are with the slab held still, so by the reduced mass the stretch of a bond to one of its atoms is too low, by up to about half where that atom is much the lighter.", "search": "The learned potential PET-MAD relaxed 112 starts, which were made by docking it at random sites. It then tried 96 changes to the lowest. Another learned potential relaxed 144 more starts. DFT relaxed 5 of the proposed structures.", "known_errors": ["Against 9 binding energies of H, O and small molecules on Ru, Rh and Ir, derived from measurements, the mean absolute error was 0.33 eV (29% of the mean size) in rev-vdW-DF2, 0.49 (43%) in r²SCAN+rVV10, 0.33 (29%) in optB88-vdW and 0.29 (25%) in RPBE. In rev-vdW-DF2, all of them were too strong. RPBE's error is mostly that of NH₃ and two alkanes, which it binds too weakly or not at all. In rev-vdW-DF2, 7 differences between them of over 0.2 eV (0.61 on average) were 25% off, and 100% had the right sign. So rev-vdW-DF2 missed our pass mark (0.2 eV and 25%, with differences under 50% off and 85% right in sign). Trends between faces are barely tested. No measured case had a halogen, a precursor or a large ligand, or was on Mo or a compound.", "A random 75 early fragments were searched again, about three times as hard and from another seed. In rev-vdW-DF2 that found a state over 0.1 eV lower (3% of a mean formation energy) in 6 of them, by at most 0.8 eV. The larger ones among them had had about 50 to 65 starts on PET-MAD, where later ones have 112."], "first_starts_that_became_something_else_on_PET-MAD": {"[CH]1[CH]2[CH2][CH2][CH]12*": 1}, "formation_energy_eV": {"reaction": "5 CH4(g) → cyclo[CH2CH2CHCHCH]* + 6.5 H2(g)", "rev-vdW-DF2": 4.01, "r²SCAN+rVV10": 4.59, "optB88-vdW": 4.1, "RPBE": 5.92, "range": "1.91 eV, 41% of their mean size (0.58 eV without RPBE)", "signs": "agree"}, "in_rev-vdW-DF2": {"bonded": "C to 1 Mo and 1 Si (×2); C to 1 Mo; H to 1 Mo", "bonds_to_the_slab_Å": {"C1–Si(s)": [2.07], "C1–Mo(s)": [2.41], "C3–Mo(s)": [2.21], "C11–Si(s)": [1.96], "C11–Mo(s)": [2.69], "H12–Mo(s)": [2.17]}, "own_bonds_Å": {"C1–C3": 1.5, "C3–C5": 1.54, "C5–C8": 1.55, "C1–C11": 1.52, "C8–C11": 1.54, "C11–H12": 1.14}, "bader_charge_e": -1.33, "bader_charges_e": {"C1": -0.55, "C3": -0.23, "C5": 0.04, "C8": 0.04, "C11": -0.6}, "work_function_eV": {"clean": 4.45, "with_it": 4.06}, "d_band_centre_of_the_bonded_atoms_when_clean_eV": -0.11, "largest_move_of_a_slab_atom_Å": 0.17, "wavenumbers_cm-1": "103 124 170 234 269 355 427 540 649 682 764 790 865 880 908 932 977 984 1056 1083 1115 1147 1180 1203 1227 1269 1286 1426 1441 2486 2825 2892 2908 2941 2961 3016", "poses_and_their_eV_above_it_on_the_structures_mesh": [["C to 1 Mo and 1 Si (×2); C to 1 Mo; H to 1 Mo", 0.0], ["C to 1 Mo (×2); C to 1 Si", 0.12], ["C to 1 Mo (×3)", 0.28], ["C to 1 Mo (×3)", 0.29]], "structure_Å": "C1 0.00 0.00 1.70; H2 0.89 -0.41 2.23; C3 -0.36 1.38 2.18; H4 0.45 1.91 2.69; C5 -1.67 1.27 2.98; H6 -1.50 1.55 4.03; H7 -2.45 1.96 2.61; C8 -2.14 -0.21 2.89; H9 -1.91 -0.74 3.82; H10 -3.22 -0.31 2.71; C11 -1.30 -0.80 1.73; H12 -1.13 -1.91 1.92; Si(s) 0.75 -0.77 -0.07; Mo(s) -0.18 1.70 0.00; Si(s) -2.05 -0.29 0.00; Mo(s) -1.09 -2.78 -0.07"}, "run_times": ["a search for a fragment's poses with the learned potential PET-MAD (96 atoms): 442 s on 16 vCPUs (Intel Xeon).", "relaxations with a learned potential, and not DFT (96 atoms): 18 s on one shared H100.", "rev-vdW-DF2 relaxation of a slab, 6 runs (84 to 96 atoms): 23 to 436 s each on 16 vCPUs (AMD EPYC, Intel Xeon).", "rev-vdW-DF2 single point on a slab, with a search for lower electronic states, 3 runs (84 to 96 atoms): 23 to 476 s each on 16 vCPUs (AMD EPYC, Intel Xeon).", "r²SCAN+rVV10 single point on a slab, with a search for lower electronic states, 2 runs (84 to 96 atoms): 89 to 162 s each on 16 vCPUs (AMD EPYC).", "optB88-vdW single point on a slab, with a search for lower electronic states, 2 runs (84 to 96 atoms): 34 to 258 s each on 16 vCPUs (AMD EPYC, Intel Xeon).", "RPBE single point on a slab, with a search for lower electronic states, 2 runs (84 to 96 atoms): 37 to 111 s each on 16 vCPUs (AMD EPYC, Intel Xeon).", "rev-vdW-DF2 force constants of an adsorbate by finite differences in the DFT code, 2 runs (96 atoms): 621 to 641 s each on 16 vCPUs (Intel Xeon)."]}